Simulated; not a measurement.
{"formula": "C10H12N2", "space_group": "P2_1/c", "property": "effective masses", "method": {"name": "r²SCAN+rVV10 without spin–orbit coupling or phonons, as the bare bands' conductivity masses, averaged over each edge's carriers at 300 K", "program": "The DFT code and BoltzTraP2 26.3.1", "known_error": "We have no test on crystals of molecules, whose masses depend strongly on the functional, and whose real carriers often hop as small polarons."}, "notes": ["A carrier's mass is the harmonic mean over directions.", "The distance to the next band is the least at one k-point, among the states within 0.1 eV of the edge.", "The remaining notes are on the crystal's structure and ground state.", "In a crystal of molecules, the gap in r²SCAN+rVV10 was typically 35 to 45% narrower than by G₀W₀ in our tests."], "structure": {"cell": {"a": 4.99, "b": 7.231, "c": 11.174, "beta": 96.61}, "sites": [["C", "4e", 0.1362, 0.0794, 0.1491], ["C", "4e", 0.0974, 0.1068, 0.2719], ["C", "4e", 0.2984, 0.0108, 0.3417], ["C", "4e", 0.3613, 0.5314, 0.6478], ["C", "4e", 0.3512, 0.5124, 0.9748], ["H", "4e", 0.059, 0.6881, 0.1941], ["H", "4e", 0.0129, 0.1322, 0.0709], ["H", "4e", 0.2265, 0.0878, 0.5164], ["H", "4e", 0.2847, 0.6492, 1.002], ["H", "4e", 0.4631, 0.5847, 0.5751], ["H", "4e", 0.3844, 0.156, 0.7121], ["N", "4e", 0.4553, 0.572, 0.7643]], "relaxed_in": "r²SCAN+rVV10", "starting_structure": "a measured one from the Crystallography Open Database"}, "values": {"electron_mass_mₑ": 1.6, "electron_masses_by_direction_mₑ": {"at 5° from [10−1]": 1.0, "at 27° from the normal to the bc plane": 2.2, "along b": 2.4}, "electron_density_of_states_mass_mₑ": 1.6, "effective_density_of_conduction_states_at_300_K_per_cm3": 5.2e+19, "conduction_bottom_at": "Γ", "distance_to_the_next_conduction_band_eV": 0.22, "hole_mass_mₑ": 2.4, "hole_masses_by_direction_mₑ": {"at 9° from c": 1.4, "along b": 2.6, "at 9° from the normal to the bc plane": 5.7}, "hole_density_of_states_mass_mₑ": 2.5, "effective_density_of_valence_states_at_300_K_per_cm3": 9.9e+19, "valence_top_at": "Γ", "distance_to_the_next_valence_band_eV": 0.18}, "ground_state": {"method": "r²SCAN+rVV10", "program": "dft", "energy_above_hull_meV_per_atom": 151, "magnetic_order": "none"}, "notes_on_the_results": {"notes": ["The remaining notes are on the crystal's structure and ground state.", "Its volume ends 10% smaller than in the measured structure from which it began. The calculation leaves out thermal and zero-point expansion."]}, "run_times": {"this_property": ["r²SCAN+rVV10 single point with band energies, 6 runs (48 atoms, 30 k-points): from 7 s (bands at 44 k-points) to 38 s (bands at 259 k-points) on 16 vCPUs, summing to 2.3 min.", "BoltzTraP2, band interpolation and Boltzmann transport (48 atoms, 8 bands, 597 irreducible k-points): 20 s on 4 vCPUs (AMD EPYC).", "Together these used 38 vCPU-minutes."]}}